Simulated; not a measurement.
{"formula": "Fr3PuF7", "space_group": "Cm", "property": "Bader charges", "method": {"name": "r²SCAN+U (U = 1 eV on Pu), with Bader's analysis of the density", "program": "our DFT code", "known_error": "In our tests on over 100 crystals, our DFT code's and VASP's mean charges of an element differed by 0.01 e in the median, and by about 0.3 e at most, in perchlorates, where our DFT code's match a calculation with all the electrons."}, "notes": ["A Bader charge is not an oxidation state: in a salt it's usually smaller, and in an alloy it also counts how the atoms share the space.", "Our own script averages the atoms' charges, and gives any maximum of the density on a bond between two like atoms of a non-metal or metalloid to those atoms.", "The values leave out spin–orbit coupling.", "The remaining notes are on the crystal's structure and ground state.", "Nearly all the compounds of Fr from which the hull is built are copies of like elements' compounds, so a missing competing phase is likelier than usual.", "An order of f orbitals can distort a crystal far more here than it really does.", "With spin–orbit coupling a gap in r²SCAN+U is usually too narrow, so it needn't be nearer the real one than the gap without.", "r²SCAN+U can choose the wrong magnetic order, or give one to a crystal that really has none."], "caution": "The crystal's structure or ground state is in some doubt; see the notes after the results.", "values": {"mean_charges_e": {"Fr": 0.94, "Pu": 2.76, "F": -0.8}, "mean_basin_volumes_Å3": {"Fr": 41.4, "Pu": 15.8, "F": 17.3}}, "structure": {"cell": {"a": 10.23, "b": 9.258, "c": 7.651, "beta": 131.2}, "sites": [["Fr", "2a", 0, 0, 0], ["Fr", "4b", 0.0153, 0.2671, 0.5603], ["Pu", "2a", 0.5509, 0, 0.1032], ["F", "2a", 0.3674, 0, 0.1648], ["F", "2a", 0.7016, 0, 0.991], ["F", "2a", 0.8278, 0, 0.4553], ["F", "4b", 0.1161, 0.2813, 0.2666], ["F", "4b", 0.3844, 0.1551, 0.8159]], "relaxed_in": "r²SCAN+U (U = 1 eV on Pu)", "starting_structure": "a guess, made by putting other elements into another crystal's structure, with its cell estimated from like compounds, by learned potentials and a fit to DFT's volumes"}, "ground_state": {"method": "r²SCAN+U", "program": "our DFT code", "energy_above_hull_meV_per_atom": 0, "magnetic_order": "ferromagnetic", "kind_of_order_is_decided_in_this_method": false}, "notes_on_the_results": {"notes": ["The basins leave out 4% of the cell, where the density is under 0.001 electrons per bohr³.", "The remaining notes are on the crystal's structure and ground state.", "The ground state's moments on plutonium are the spins alone, without the orbital moments that spin–orbit coupling brings. The real moments on plutonium, and their order, may be quite different, or they may vanish.", "The magnetic order is undecided, since the lowest states are too close to rank with confidence.", "An order of the f orbitals strains the crystal by up to 1.0% and shifts atoms by up to 0.10 Å, which is averaged out in the structure that is given."]}, "run_times": {"this_property": ["Our DFT code, r²SCAN+U single point with Bader charges (11 atoms, 180 k-points, spin-polarised): 2.2 min on 16 vCPUs (Intel Xeon)."]}}